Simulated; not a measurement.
{"formula": "Sr5Ga2Sn5", "space_group": "C2/m", "property": "Bader charges", "method": {"name": "r²SCAN, with Bader's analysis of the density", "program": "our DFT code", "known_error": "In our tests on over 100 crystals, our DFT code's and VASP's mean charges of an element differed by 0.01 e in the median, and by about 0.3 e at most, in perchlorates, where our DFT code's match a calculation with all the electrons."}, "notes": ["Sites are numbered by element in the order of the structure's list, and are given only where an element's atoms differ by 0.05 e or more.", "A Bader charge is not an oxidation state: in a salt it's usually smaller, and in an alloy it also counts how the atoms share the space.", "Our own script averages the atoms' charges, and gives any maximum of the density on a bond between two like atoms of a non-metal or metalloid to those atoms.", "Electrons between the atoms, as in an electride, count as an atom's unless the density has a maximum there.", "The values leave out spin–orbit coupling."], "values": {"mean_charges_e": {"Sr": 1.36, "Ga": -0.56, "Sn": -1.14}, "charges_of_unlike_sites_e": {"Sn1": -0.97, "Sn2": -1.05, "Sn3": -1.31}, "mean_basin_volumes_Å3": {"Sr": 22.0, "Ga": 26.7, "Sn": 44.8}}, "structure": {"cell": {"a": 17.474, "b": 4.316, "c": 12.883, "beta": 127.11}, "sites": [["Sr", "2a", 0, 0, 0], ["Sr", "4i", 0.31, 0, 0.4163], ["Sr", "4i", 0.3808, 0, 0.1848], ["Ga", "4i", 0.3785, 0, 0.7447], ["Sn", "2c", 0, 0, 0.5], ["Sn", "4i", 0.0722, 0, 0.3216], ["Sn", "4i", 0.2976, 0, 0.8636]], "relaxed_in": "r²SCAN", "starting_structure": "a calculated one from the Alexandria database"}, "ground_state": {"method": "r²SCAN", "program": "our DFT code", "energy_above_hull_meV_per_atom": 95, "magnetic_order": "none"}, "run_times": {"this_property": ["Our DFT code, r²SCAN single point with Bader charges (12 atoms, 240 k-points): 22 s on 16 vCPUs (AMD EPYC)."]}}